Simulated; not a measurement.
{"formula": "SrRuO3", "space_group": "P6_3mc", "property": "a calculation that gave no result", "of": {"calculation": "a fit to the energies of spin orders", "settings": {"transition": "Néel"}}, "method": {"name": "a fit to the energies of spin orders, for the crystal as relaxed in r²SCAN", "program": "The DFT code for the ground state"}, "notes": ["Those differ slightly, which adds to the error of any difference between the runs, and can by itself fail a check.", "The remaining notes are on the crystal's structure and ground state.", "r²SCAN can choose the wrong magnetic order, or give one to a crystal that really has none."], "caution": "The crystal's structure or ground state is in some doubt; see the notes after the results.", "structure": {"cell": {"a": 5.564, "c": 5.112}, "sites": [["Sr", "2b", "1/3", "2/3", 0], ["Ru", "2a", 0, 0, 0.1319], ["O", "6c", 0.1584, 0.8416, 0.3783]], "relaxed_in": "r²SCAN", "starting_structure": "a calculated one from the Alexandria database"}, "ground_state": {"method": "r²SCAN", "program": "dft", "energy_above_hull_meV_per_atom": 95, "magnetic_order": "antiferromagnetic"}, "notes_on_the_results": {"notes": ["The calculation in r²SCAN gave no ordering temperature. The couplings were to be fitted to the energies of collinear orders. 11 runs were made, in cells of up to 20 atoms, of which 4 are left out, for moments that changed their sizes or directions. The k-meshes have 64 to 162 points. The order's distortion, which is averaged out of the structure, is left out of these runs too. It lowers the calculated order, so the model can understate that order's stability and its ordering temperature. That leaves too few to fix the couplings, so there are no values. Spins that turn over or change size with their order don't follow a Heisenberg model.", "The remaining notes are on the crystal's structure and ground state.", "The crystal lies 95 meV per atom above another structure of this formula, one from the Materials Project in space group Pnma.", "In its magnetic order, a distortion shifts atoms by up to 0.07 Å, which is averaged out in the structure that is given.", "Without a U, the gap in r²SCAN of a compound with moments on an open d shell can be several times too narrow.", "The ground state leaves out spin–orbit coupling, which is strong on Ru, and can change or remove the moments, and with them the order and any gap."]}, "run_times": {"this_calculation": ["r²SCAN single point, 3 runs (spin-polarised): from 13 s (10 atoms, 162 k-points) to 34 s (20 atoms, 81 k-points) on 4 vCPUs, summing to 70 s.", "r²SCAN single point, 4 runs (20 atoms, spin-polarised): from 13 s (81 k-points) to 17 s (64 k-points) on 16 vCPUs (AMD EPYC), summing to 59 s.", "r²SCAN single point, 2 runs (spin-polarised): 66 s (20 atoms, 81 k-points) and 1.9 min (10 atoms, 162 k-points) on 4 vCPUs (AMD EPYC).", "r²SCAN single point, 2 runs (20 atoms, 64 k-points, spin-polarised): 71 s to 3.5 min each on 16 vCPUs (AMD EPYC).", "Together these used 1.8 vCPU-hours."]}}